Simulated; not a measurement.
{"formula": "Y3Ir2Ge3", "space_group": "Cmcm", "property": "orbital make-up of the electronic states", "method": {"name": "r²SCAN, with Löwdin's projections of the states", "program": "our DFT code", "known_error": "In our tests on 61 crystals, our DFT code and VASP agreed within 0.05 eV on a centre and 1 point on a share nine times in ten, but another choice of orbitals often changes a share by 10 to 60% of itself, and typically moves a centre by 0.1 eV, or by 0.3 for an early metal's d and 0.7 for a metal's p."}, "notes": ["Our DFT code projects the states on free atoms' orbitals, made orthogonal by Löwdin's method, and our own script averages over energy, so counts and shares are approximate.", "A shell's centre is the mean energy of the middle 80% of its filled states, over all its element's atoms, and its marks are the means around their 10% and 90% points. Its count includes its share of the bonds, so a formally empty shell has one too.", "Energies are from the Fermi level, and states are counted down to −12 eV, or −17 for Y 4d, Ge 4s and Ge 4p. A shell may have gaps between its marks, so its centre is a mean and needn't be a level. Weight in a distant band can pull a mark far out, and the centre too.", "Densities of states are of both spins, and are converged to about 5%, except beside narrow peaks and in dips. Those at the Fermi level are averaged over about 0.1 eV, so beside a steep edge they take in its tail.", "The rest of the states lies in shells that aren't named, such as most elements' outer s, or in no orbital, as between the atoms. Most metals' empty p shells aren't projected on, so their neighbours' counts and shares take in part of that weight.", "The d shell of Y is wide enough to take in part of the neighbours' states, so its weight in the filled states and at the Fermi level can be too high.", "These states are calculated without spin–orbit coupling, which would split Ir 5d."], "structure": {"cell": {"a": 4.296, "b": 10.48, "c": 14.302}, "sites": [["Y", "4c", 0, 0.1409, 0.25], ["Y", "8f", 0, 0.415, 0.1099], ["Ir", "8f", 0, 0.2998, 0.6019], ["Ge", "4c", 0, 0.8411, 0.25], ["Ge", "8f", 0, 0.1254, 0.0355]], "relaxed_in": "r²SCAN", "starting_structure": "a calculated one from the Materials Cloud three-dimensional crystals database, as copied in the data set Massive Atomic Diversity"}, "values": {"filled_shells": {"Y 4d": {"electrons_per_atom": 2.0, "centre_eV": -2.57, "lower_mark_eV": -7.4, "upper_mark_eV": -0.4}, "Ir 5d": {"electrons_per_atom": 8.1, "centre_eV": -2.8, "lower_mark_eV": -4.6, "upper_mark_eV": -1.1}, "Ge 4s": {"electrons_per_atom": 1.4, "centre_eV": -9.07, "lower_mark_eV": -10.5, "upper_mark_eV": -4.7}, "Ge 4p": {"electrons_per_atom": 3.0, "centre_eV": -3.16, "lower_mark_eV": -5.5, "upper_mark_eV": -0.7}}, "states_at_the_fermi_level_per_eV_per_atom": 0.38, "mean_states_per_eV_per_atom_in_ranges_from_the_fermi_level": {"−1.5 to 0 eV": 0.63, "−0.3 to 0 eV": 0.41, "0 to 0.3 eV": 0.47, "0 to 1.5 eV": 0.49}, "shares_at_the_fermi_level_percent": {"Y 4d": 37, "Ir 5d": 27, "Ge 4p": 26, "Ge 4s": 1, "the rest": 7}, "states_at_the_fermi_level_per_eV_per_atom_of_its_element": {"Y 4d": 0.38, "Ir 5d": 0.42, "Ge 4s": 0.015, "Ge 4p": 0.27}}, "ground_state": {"method": "r²SCAN", "program": "our DFT code", "energy_above_hull_meV_per_atom": 0, "magnetic_order": "none"}, "notes_on_the_results": {"notes": ["Within 1.5 eV of the Fermi level the density of states, per eV and atom and averaged over about 0.1 eV, is highest (0.87) at +1.40 eV. Within 1.5 eV of the Fermi level it is lowest (0.32) at +0.60 eV."]}, "run_times": {"this_property": ["Our DFT code, r²SCAN single point with density of states (16 atoms, 243 k-points, 1,445-point k-mesh for the density of states): 55 s on 16 vCPUs (AMD EPYC)."]}}